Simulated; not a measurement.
{"material": "amorphous Ta₀.₇Zr₀.₃O₂.₃₅ on GaN", "family": "amorphous insulators on GaN and silicon carbide", "design": {"channel": "GaN", "host": "Ta", "guest": "Zr", "share": 0.3, "nitrogen": 0}, "what": "one cell of amorphous Ta₀.₇Zr₀.₃O₂.₃₅", "formula": "Ta20Zr9O68", "method": "Quenched from the melt with the learned potential PET-MAD, which also gave the vibrations, and relaxed with its cell in r²SCAN (our DFT code). The gap with vibrations is from one snapshot, so its difference from the gap at rest is noisy. A gap is at Γ. It passes over one filled level for every 20 anions, and up to as many empty ones that are spread over fewer than ten atoms. The optical permittivity is from r²SCAN in VASP.", "check_against_measurements": {"summary": "Barriers for holes were compared with 18 photoemission values from three groups, mostly of simple oxides on GaN. A change of insulator within one group's values was 0.63 eV off, against 1.03 eV for predicting no change, but among the metal oxides alone it was hardly better than predicting no change. Barriers for electrons failed the same check (1.6 eV off, no better than no change), and oxynitrides, the interface's own dipole and the other properties are unchecked.", "properties": {"barrier for holes": {"bar": "missed, with an error in a change of 0.63 eV, where 0.5 was allowed and predicting no change gives 1.03", "least_change_taken_as_resolved": "0.65 eV"}}, "failed": {"barrier for electrons": "an error in a change of 1.63 eV, against a bar of 0.50 and 1.60 for predicting no change"}}, "known_limit": "Against 12 measured cases on GaN and SiC, ten of this method's conduction edges were within about 0.8 eV, as often high as low. MgO's was about 3 eV too low, and that of an oxide of Al and Ti 1.5 eV too high. So a change in the barrier for electrons between insulators was no better than predicting none.", "caveats": ["By our own rule, a cell is partly crystallised if its cations' strongest Bragg peak is over half a perfect crystal's. Glassy ones have 0.15 to 0.4 of it, and some lie between.", "The hybrid's gaps of these glasses can miss those of real films by about 2 eV either way. Silica's is 9.9 eV against a measured 8.9 (Afanas'ev and Stesmans, 2000), and MgO's barriers on GaN are 2.3 eV for holes and 0.1 for electrons, against a measured 1.2 and 2.8 (Supardan and colleagues, 2019)."], "quench_ps": 13.8, "partly_crystallised": false, "density_g_cm3": 6.745, "optical_permittivity_zz": 4.16, "gap_ev": {"r2scan": 3.953, "hse06": 4.989, "dielectric_dependent_pbe0": 5.67, "dielectric_dependent_pbe0_with_vibrations": 5.698}, "cations": {"Ta": {"anions_around": 5.6, "median_bond_angstrom": 1.963}, "Zr": {"anions_around": 6.444, "median_bond_angstrom": 2.13}}, "largest_force_left_ev_angstrom": 0.054, "structure_from_learned_potential": {"lattice_angstrom": [[11.089, 0.0, 0.0], [0.0, 11.089, 0.0], [0.0, 0.0, 11.089]], "sites_fractional": [["Ta", 0.2779, 0.4399, 0.9906], ["O", 0.8059, 0.0621, 0.835], ["Ta", 0.3484, 0.5737, 0.4536], ["O", 0.1936, 0.5787, 0.0667], ["O", 0.0741, 0.3284, 0.5409], ["O", 0.5572, 0.9595, 0.1029], ["Ta", 0.5125, 0.0861, 0.2071], ["Ta", 0.6413, 0.6383, 0.13], ["Ta", 0.2055, 0.8888, 0.9539], ["Ta", 0.7811, 0.6433, 0.8898], ["Ta", 0.7197, 0.7452, 0.3981], ["Zr", 0.8917, 0.3085, 0.5158], ["Zr", 0.8024, 0.4424, 0.2747], ["O", 0.9373, 0.0183, 0.291], ["O", 0.5189, 0.9392, 0.5735], ["O", 0.403, 0.3969, 0.099], ["O", 0.9364, 0.6424, 0.9801], ["O", 0.6443, 0.7018, 0.5369], ["Ta", 0.1235, 0.8148, 0.6522], ["O", 0.7458, 0.3606, 0.6386], ["O", 0.5925, 0.8998, 0.8535], ["O", 0.277, 0.878, 0.6217], ["O", 0.5263, 0.4253, 0.685], ["O", 0.6251, 0.4786, 0.2157], ["O", 0.9126, 0.2287, 0.6962], ["O", 0.0298, 0.6761, 0.2717], ["Ta", 0.1967, 0.2228, 0.5014], ["O", 0.9582, 0.4717, 0.1483], ["O", 0.9267, 0.2737, 0.9261], ["Zr", 0.8817, 0.0502, 0.6544], ["O", 0.1794, 0.5648, 0.4324], ["O", 0.3229, 0.8314, 0.0627], ["O", 0.6788, 0.3028, 0.9005], ["O", 0.0594, 0.6621, 0.6159], ["O", 0.7119, 0.9109, 0.3904], ["Ta", 0.0493, 0.6574, 0.1042], ["O", 0.6254, 0.6224, 0.7954], ["O", 0.5556, 0.1751, 0.0519], ["O", 0.7998, 0.7649, 0.7792], ["O", 0.6835, 0.5187, 0.0051], ["Zr", 0.9289, 0.0917, 0.9654], ["O", 0.3044, 0.3307, 0.4249], ["O", 0.16, 0.1794, 0.3329], ["O", 0.3385, 0.5508, 0.6233], ["Ta", 0.8379, 0.1428, 0.2339], ["O", 0.4857, 0.6623, 0.0734], ["O", 0.683, 0.114, 0.3001], ["Ta", 0.8073, 0.335, 0.8031], ["O", 0.3283, 0.8712, 0.3084], ["O", 0.3652, 0.5401, 0.8842], ["O", 0.5211, 0.1315, 0.8089], ["O", 0.7223, 0.3849, 0.4262], ["O", 0.4952, 0.0169, 0.374], ["O", 0.3041, 0.0164, 0.88], ["O", 0.4535, 0.7393, 0.7163], ["O", 0.9016, 0.2743, 0.3317], ["O", 0.323, 0.2901, 0.8981], ["Ta", 0.3748, 0.9094, 0.4776], ["O", 0.082, 0.0101, 0.9483], ["O", 0.5702, 0.7463, 0.2694], ["O", 0.1767, 0.7883, 0.8243], ["O", 0.2855, 0.1915, 0.6556], ["Ta", 0.6425, 0.0435, 0.482], ["O", 0.774, 0.6353, 0.2643], ["Zr", 0.6334, 0.0411, 0.9432], ["Zr", 0.5986, 0.3515, 0.0795], ["O", 0.1848, 0.3386, 0.1307], ["O", 0.7286, 0.7421, 0.0264], ["Ta", 0.021, 0.6367, 0.4436], ["O", 0.5025, 0.2612, 0.2519], ["O", 0.3455, 0.6189, 0.2714], ["Ta", 0.3593, 0.1566, 0.8047], ["O", 0.7947, 0.1394, 0.5089], ["Ta", 0.4035, 0.7562, 0.201], ["O", 0.0076, 0.9262, 0.6962], ["Ta", 0.5903, 0.3655, 0.5388], ["O", 0.1144, 0.4056, 0.9286], ["O", 0.5596, 0.2008, 0.5277], ["Ta", 0.0267, 0.3454, 0.0612], ["O", 0.267, 0.0441, 0.4681], ["O", 0.345, 0.1045, 0.1879], ["O", 0.7907, 0.0597, 0.0771], ["O", 0.9888, 0.1865, 0.1213], ["O", 0.764, 0.3023, 0.1533], ["O", 0.8769, 0.7379, 0.4577], ["Zr", 0.626, 0.8082, 0.7056], ["O", 0.85, 0.4932, 0.818], ["O", 0.0994, 0.8376, 0.4693], ["O", 0.3953, 0.7321, 0.4755], ["Zr", 0.0938, 0.0012, 0.3833], ["Zr", 0.3186, 0.2737, 0.2467], ["Ta", 0.4581, 0.5771, 0.7479], ["O", 0.0912, 0.8153, 0.0718], ["O", 0.035, 0.0938, 0.5213], ["O", 0.4923, 0.4731, 0.4474], ["O", 0.7276, 0.9586, 0.6208], ["O", 0.9275, 0.495, 0.4311]]}, "structure_after_r2scan": {"lattice_angstrom": [[11.175, -0.052, 0.006], [-0.052, 10.879, 0.05], [0.006, 0.05, 11.194]], "sites_fractional": [["Ta", 0.2766, 0.444, 0.9898], ["O", 0.8146, 0.0818, 0.8258], ["Ta", 0.3517, 0.5733, 0.4449], ["O", 0.1913, 0.5834, 0.0655], ["O", 0.0776, 0.3341, 0.5315], ["O", 0.5157, 0.9171, 0.1588], ["Ta", 0.5084, 0.0785, 0.216], ["Ta", 0.6349, 0.6327, 0.1386], ["Ta", 0.2014, 0.889, 0.947], ["Ta", 0.7733, 0.6414, 0.8962], ["Ta", 0.7146, 0.737, 0.4024], ["Zr", 0.8957, 0.3128, 0.5094], ["Zr", 0.8059, 0.4394, 0.2716], ["O", 0.9391, 0.0136, 0.2904], ["O", 0.5195, 0.9409, 0.5785], ["O", 0.4045, 0.3932, 0.0929], ["O", 0.929, 0.638, 0.9851], ["O", 0.6496, 0.6979, 0.5475], ["Ta", 0.1187, 0.8078, 0.6532], ["O", 0.7523, 0.3605, 0.6393], ["O", 0.6028, 0.9171, 0.8552], ["O", 0.272, 0.8713, 0.6219], ["O", 0.5326, 0.4286, 0.687], ["O", 0.6258, 0.4676, 0.2176], ["O", 0.9246, 0.2351, 0.6886], ["O", 0.0339, 0.6821, 0.2679], ["Ta", 0.1993, 0.2293, 0.4962], ["O", 0.9621, 0.4692, 0.1491], ["O", 0.9315, 0.272, 0.9257], ["Zr", 0.8889, 0.054, 0.6471], ["O", 0.1821, 0.5722, 0.4345], ["O", 0.3089, 0.8325, 0.0654], ["O", 0.6839, 0.2839, 0.898], ["O", 0.0506, 0.6552, 0.6145], ["O", 0.7064, 0.906, 0.3991], ["Ta", 0.0458, 0.66, 0.1023], ["O", 0.6219, 0.6259, 0.8017], ["O", 0.566, 0.1482, 0.0586], ["O", 0.7989, 0.7675, 0.7888], ["O", 0.6721, 0.5096, 0.0083], ["Zr", 0.9328, 0.0861, 0.9662], ["O", 0.3059, 0.3427, 0.4178], ["O", 0.1662, 0.181, 0.3301], ["O", 0.342, 0.5505, 0.6211], ["Ta", 0.8363, 0.135, 0.2305], ["O", 0.4813, 0.6649, 0.0821], ["O", 0.6831, 0.1076, 0.2988], ["Ta", 0.8142, 0.3271, 0.8004], ["O", 0.3202, 0.8727, 0.318], ["O", 0.3611, 0.5432, 0.8807], ["O", 0.5139, 0.1486, 0.7924], ["O", 0.7281, 0.3901, 0.4272], ["O", 0.4916, 0.0252, 0.3847], ["O", 0.3087, 0.0111, 0.8707], ["O", 0.4553, 0.7463, 0.72], ["O", 0.9003, 0.2695, 0.3274], ["O", 0.3164, 0.2881, 0.8998], ["Ta", 0.3738, 0.9092, 0.4841], ["O", 0.0896, 0.02, 0.9329], ["O", 0.5744, 0.7278, 0.2823], ["O", 0.1704, 0.7824, 0.823], ["O", 0.2796, 0.2016, 0.6528], ["Ta", 0.6433, 0.0442, 0.4865], ["O", 0.7758, 0.6295, 0.2627], ["Zr", 0.6418, 0.0782, 0.9072], ["Zr", 0.5992, 0.3432, 0.0834], ["O", 0.1862, 0.3389, 0.129], ["O", 0.7217, 0.7368, 0.0321], ["Ta", 0.0235, 0.6411, 0.4395], ["O", 0.5038, 0.261, 0.249], ["O", 0.3545, 0.6266, 0.2783], ["Ta", 0.3512, 0.1612, 0.7988], ["O", 0.7969, 0.1414, 0.5067], ["Ta", 0.4065, 0.7773, 0.1971], ["O", 0.0063, 0.9239, 0.6942], ["Ta", 0.5978, 0.3713, 0.542], ["O", 0.1161, 0.4073, 0.9283], ["O", 0.5648, 0.2046, 0.5297], ["Ta", 0.0293, 0.3436, 0.0604], ["O", 0.2633, 0.0466, 0.4746], ["O", 0.3451, 0.1058, 0.1887], ["O", 0.7935, 0.0539, 0.0738], ["O", 0.991, 0.1801, 0.1183], ["O", 0.7662, 0.2965, 0.1492], ["O", 0.875, 0.7338, 0.4517], ["Zr", 0.6278, 0.8107, 0.7113], ["O", 0.8438, 0.4886, 0.8254], ["O", 0.0947, 0.8342, 0.4703], ["O", 0.4015, 0.7337, 0.4803], ["Zr", 0.097, 0.0002, 0.3811], ["Zr", 0.3217, 0.2791, 0.2428], ["Ta", 0.454, 0.5789, 0.7441], ["O", 0.0784, 0.8226, 0.06], ["O", 0.0342, 0.0964, 0.5147], ["O", 0.4991, 0.4756, 0.4499], ["O", 0.7283, 0.9652, 0.6272], ["O", 0.9337, 0.4932, 0.4222]]}, "run_times": ["r²SCAN and HSE06 on the channel's crystal in our DFT code (4 atoms): 11 s on 16 vCPUs (Intel Xeon).", "melt, quench and vibrations of the glass with PET-MAD, 6 runs (97 atoms): 1,960 to 2,048 s each on 4 vCPUs (AMD EPYC).", "r²SCAN relaxation of the glass in our DFT code, 6 runs (97 atoms): 258 to 1,275 s each on 16 vCPUs (AMD EPYC, Intel Xeon).", "levels of the glass in our DFT code, once with HSE06 and twice with dielectric-dependent PBE0, 6 runs (97 atoms): 197 to 772 s each on 16 vCPUs (AMD EPYC, Intel Xeon).", "melt and quench of the insulator on the channel with PET-MAD, 10 runs (281 atoms): 1,054 to 2,757 s each on 16 vCPUs (AMD EPYC, Intel Xeon).", "r²SCAN relaxation of the stack in our DFT code, 10 runs (371 atoms): 693 to 1,557 s each on 16 vCPUs (Intel Xeon)."]}